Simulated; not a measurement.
{"formula": "CsHgAuSe2", "space_group": "Cmme", "property": "orbital make-up of the electronic states", "method": {"name": "r²SCAN+rVV10, with Löwdin's projections of the states", "program": "our DFT code", "known_error": "In our tests on 61 crystals, our DFT code and VASP agreed within 0.05 eV on a centre and 1 point on a share nine times in ten, but another choice of orbitals often changes a share by 10 to 60% of itself, and typically moves a centre by 0.1 eV, or by 0.3 for an early metal's d and 0.7 for a metal's p."}, "notes": ["Our DFT code projects the states on free atoms' orbitals, made orthogonal by Löwdin's method, and our own script averages over energy, so counts and shares are approximate.", "A shell's centre is the mean energy of the middle 80% of its filled states, over all its element's atoms, and its marks are the means around their 10% and 90% points. Its count includes its share of the bonds, so a formally empty shell has one too.", "Energies are from the valence-band top, and states are counted down to −12 eV, or −17 for Cs 5p, Hg 5d and Se 4p. A shell may have gaps between its marks, so its centre is a mean and needn't be a level. Weight in a distant band can pull a mark far out, and the centre too.", "The shares of the highest filled and the lowest empty state are means over any states that are degenerate with them. Those within 0.3 eV can differ, since a flatter band nearby can outweigh that state.", "The empty d shell of Cs isn't projected on, so the other atoms' shares take in part of that weight.", "The remaining notes are on the crystal's structure and ground state.", "The gap in r²SCAN+rVV10 is typically 20 to 30% too narrow, by our tests."], "caution": "Some of these results are doubtful; see the notes after them.", "values": {"filled_shells": {"Cs 5p": {"electrons_per_atom": 6.0, "centre_eV": -8.64, "lower_mark_eV": -8.8, "upper_mark_eV": -8.4}, "Hg 5d": {"electrons_per_atom": 10.0, "centre_eV": -6.63, "lower_mark_eV": -7.0, "upper_mark_eV": -5.5}, "Au 5d": {"electrons_per_atom": 9.6, "centre_eV": -3.09, "lower_mark_eV": -4.6, "upper_mark_eV": -1.6}, "Se 4p": {"electrons_per_atom": 4.9, "centre_eV": -2.4, "lower_mark_eV": -5.6, "upper_mark_eV": -0.6}}, "shares_within_0.3_eV_of_the_valence_band_top_percent": {"Se 4p": 71, "Au 5d": 17, "Hg 5d": 5, "the rest": 7}, "shares_within_0.3_eV_of_the_conduction_band_bottom_percent": {"Se 4p": 33, "Au 5d": 2, "the rest": 66}, "shares_of_the_highest_filled_state_percent": {"Se 4p": 58, "Au 5d": 21, "Hg 5d": 4, "the rest": 17}, "shares_of_the_lowest_empty_state_percent": {"Se 4p": 23, "Au 5d": 9, "the rest": 68}}, "structure": {"cell": {"a": 6.727, "b": 13.85, "c": 6.566}, "sites": [["Cs", "4g", 0, 0.25, 0.265], ["Hg", "4a", 0.25, 0, 0], ["Au", "4d", 0, 0, 0.5], ["Se", "8m", 0, 0.114, 0.7799]], "relaxed_in": "r²SCAN+rVV10", "starting_structure": "a calculated one, made by putting other elements into a structure from the Materials Project or the Crystallography Open Database and relaxing it with the learned potential PET-OMat"}, "ground_state": {"method": "r²SCAN+rVV10", "program": "our DFT code", "energy_above_hull_meV_per_atom": 1, "magnetic_order": "none"}, "notes_on_the_results": {"notes": ["The highest energy at which Cs 5p holds most of the states is −8.45 eV, and the next band begins 1.15 eV above that.", "The rest of the states lies in shells that aren't named, such as most elements' outer s, or in no orbital, as between the atoms. At the conduction-band bottom it is so large that the named shells are a poor description. Most metals' empty p shells aren't projected on, so their neighbours' counts and shares take in part of that weight.", "These states are calculated without spin–orbit coupling, which would split Au 5d, Cs 5p, Hg 5d and Se 4p."]}, "run_times": {"this_property": ["Our DFT code, r²SCAN+rVV10 single point with density of states (10 atoms, 4×4×4 k-mesh, 9×9×9 k-mesh for the density of states): 25 s on 16 vCPUs (AMD EPYC)."]}}